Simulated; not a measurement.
{"formula": "MgHf5", "space_group": "P-62m", "property": "optical response and colour of a metal", "method": {"name": "r²SCAN", "program": "dft", "known_error": "In our tests on 21 metals, its reflectance near 633 nm missed the measured one by 4 percentage points in the median, but by 19 to 28 in copper, TiN and AuAl₂, and in an earlier test by 38 in VN."}, "notes": ["The spectrum is that of independent particles, without local fields or spin–orbit coupling. The free electrons' damping isn't calculated, but taken as 0.1 eV. The transitions between bands are smeared by 0.1 eV, and their lifetimes, which would smooth peaks and dips, are left out.", "A reflectance is a flat surface's at normal incidence, and the colour is that of its mirror reflection in daylight. They and ε are means over polarisations. The film is free-standing and has that mean ε, and the sunlight is AM1.5G. The sphere is far smaller than the wavelength, and a value for a range is a mean over photon energy.", "The lowest plasmon is taken as the first energy at which ε₁ rises through zero with an ε₂ under 2, or under 5 if that zero is sharp. The strongest peak of energy loss can lie far higher. Over 8 eV ε₁ often grazes zero, so the plasmon can be many eV wide, and another zero could have counted. Its energy hasn't been tested against measurement."], "values": {"unscreened_plasma_energy_of_free_electrons_eV": 2.36, "least_unscreened_plasma_energy_over_polarisations_eV": 2.11, "polarisation_of_plasmon_and_onset": "along c", "lowest_plasmon_eV": 15.19, "interband_onset_eV": null, "reflectance_percent": {"450 nm": 51, "550 nm": 54, "633 nm": 56, "650 nm": 57}, "permittivity_at_633_nm": {"ε1": -0.78, "ε2": 21}, "interband_ε2": {"0.5 eV": 57, "0.75 eV": 48, "1 eV": 45, "1.25 eV": 37, "1.5 eV": 27, "2 eV": 20, "3 eV": 16, "5 eV": 6.0}, "plasmonic_quality_−ε1/ε2_at_633_nm": 0.04, "colour_CIELAB": {"L*": 79, "a*": 0, "b*": 3, "C*": 3}, "sunlight_absorbed_by_an_opaque_piece_percent": 42, "daylight_through_a_10_nm_film_percent": 22, "width_of_hyperbolic_range_eV": 0.0, "absorption_of_a_small_sphere_in_water_um2_per_um3": {"400 to 700 nm": 14, "700 to 1350 nm": 4.5}, "mean_interband_ε2_from_800_to_2500_nm": 43}, "structure": {"cell": {"a": 5.491, "c": 5.074}, "sites": [["Mg", "1a", 0, 0, 0], ["Hf", "2c", "1/3", "2/3", 0], ["Hf", "3g", 0.3293, 0, 0.5]], "relaxed_in": "r²SCAN", "starting_structure": "a calculated one from the Open Quantum Materials Database"}, "ground_state": {"method": "r²SCAN", "program": "dft", "energy_above_hull_meV_per_atom": 71, "magnetic_order": "none"}, "notes_on_the_results": {"notes": ["The free electrons' plasma energy is 2.36 eV (2.1 across c and 2.8 along c). The plasmon is given for light polarised along c, where the crystal conducts best. That polarisation's ε₁ first rises through zero at 0.53 eV, but with an ε₂ of 56 that is too damped to count as a plasmon. The lowest zero that is sharp, or has little loss, is the plasmon at 15.19 eV.", "For light polarised along c, the ε₂ of the transitions between bands is already over 1 at 0.3 eV, the lowest energy that is looked at, so no onset is given. A clear window, in which it stays under 1 just above the plasmon, is looked for only where the plasmon lies under 5 eV.", "At 633 nm, by axis, ε is 3.1 + 22i across c and −8.7 + 19i along c. Depending on the polarisation, it reflects 53% across c and 63% along c, a contrast of 10 points.", "The absorption of a small sphere of it in water has no strong, clear peak between 0.5 and 5 eV, but rises to 93 μm² per μm³ by 5 eV. The sphere's plasmon needs ε₁ near −3.5 and a small ε₂.", "From 1.12 eV to 2.23 eV, ε₁ is negative for one polarisation and positive for another, and that is the widest of several such stretches. But to count as hyperbolic it has to be larger in size than ε₂ in both, and no such range is 0.05 eV wide. Within that stretch it comes nearest at 1.68 eV, where ε is 5.3 + 23i across c and −10 + 25i along c."]}, "run_times": {"this_property": ["r²SCAN single point with independent-particle optics (6 atoms, 576 k-points, 134 bands, k·p interpolation between the k-points): 72 s on 4 vCPUs (Intel Xeon)."]}}